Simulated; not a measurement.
{"subject": "Diffusion of one W adatom on bare α-quartz SiO₂(0001), closed by siloxane bridges", "series": ["Adatoms on bare α-quartz SiO₂(0001), closed by siloxane bridges, in which the adatom changes", "W adatoms on bare faces of compounds and semiconductors, in which the substrate changes"], "substrate": "The cell has H₁₄O₇₇Si₃₅ and one adatom, in 12.88 × 12.88 Å at 120°, and is 23.4 Å high. The slab was cut from the bulk crystal, with five planes of Si. Its lowest layers are held at the bulk's places, and their cut bonds are capped with OH. Its top was annealed with the learned potential PET-MAD-S 1.6, and r²SCAN+rVV10 then chose among several forms. Its lattice constants are r²SCAN+rVV10's. Its highest filled level lies at its back. The clean slab was relaxed in each semilocal method, also from one random shake, which found nothing lower by over 0.02 eV.", "method": {"r²SCAN+rVV10": "Plane-wave PAW in the DFT code, with a cutoff of 570 eV (the middle of a smooth one), 2 × 2 k-points centred on Γ, Gaussian smearing of 0.01 eV extrapolated to zero, and a dipole correction. Spin is collinear, with a free moment. Each site and saddle is converged to 0.03 eV/Å on DFT's own forces, and each saddle's DFT curvature along its path is negative or nearly zero, unless a doubt says otherwise. Forces had an SCF tolerance of 1e-6 eV an atom, which is looser than the default. Each energy had the default, and the program's search for lower electronic states.", "rev-vdW-DF2": "Converged in the same way in the same cell, with a cutoff of 510 eV. r²SCAN+rVV10's points didn't give its barriers, so it had a search of its own, from those paths.", "PBEsol": "Converged in the same way in the same cell, with a cutoff of 510 eV. r²SCAN+rVV10's points didn't give its barriers, so it had a search of its own, from those paths.", "HSE06+D3(BJ)": "Single points on r²SCAN+rVV10's structures, at 510 eV, with the search for lower electronic states. D3 has its published weights, under which its coefficients can jump along a path, so the barriers are HSE06's without it. Only each route's highest saddle was repeated.", "search": "The learned potential PET-MAD-S v1.6.0 and then PET-OMat-S v1.0.0, corrected to this case's 490 r²SCAN+rVV10 points, proposed the structures. From 18 unlike places it found 26 sites and traced 60 paths between sites. Exchange with the surface's atoms isn't covered. Every energy here is DFT's, but which sites a saddle joins, and the stability of each point in other directions, rest on that corrected potential. Routes that stop at a minimum beneath the surface weren't sought.", "left_out": "The energies have no zero-point or thermal part, and no spin–orbit coupling. The cell is neutral, and the surface has no defects but those named."}, "known_errors": ["Against 87 measured barriers on flat faces, mostly of metals, r²SCAN+rVV10's median error is 26% (0.08 eV), more often too high than too low, which misses our mark of 20%. Between cases that share an adatom or a substrate and differ by over 0.1 eV, it has the right order in 169 of 186 pairs, with a mean error of 47% of the mean difference. The measurements have errors too, and those of different laboratories sometimes differ severalfold. Only 9 of them aren't on metals (Ge(001), Si(001), TiO2(110), graphene), and there the median error is 31% (0.09 eV), or 26% in PBEsol.", "Against 26 measured adsorption energies of metal atoms, nearly all on metals, r²SCAN+rVV10's median error is 26% (0.53 eV; always guessing the measured median gives 15%), and it binds too strongly in 21. That misses our mark of 10%.", "A harder search from other starts, begun on another potential, was made for 19 random cases of this sort (4 slower ones, on the less symmetric faces above all, had not ended, and may do worse). It changed 1 of 18 barriers by over 0.03 eV (+0.12 eV), and 3 more had a value in only one of the searches. Rearranged structures are only met by chance, and it met one over 0.1 eV below the usual search's lowest in 4 of those cases. In one its lowest site was 0.1 eV (3%) lower.", "Thicker or wider slabs of this sort weren't tried with an adatom."], "meanings": "An adsorption energy is from the clean slab and the free atom, and is negative where the atom binds. A barrier for hopping is the highest saddle on the lowest route that was found from the adatom's lowest site to a copy of it, less that site's energy. A structure counts as rearranged, and not as a site, if an atom of the slab has left its place, or if the adatom lies over 2 Å below where it would touch the slab from above (by covalent radii).", "doubts": ["Some of these results are doubtful; see the notes after them."], "energies_eV": {"adsorption energy": {"r²SCAN+rVV10": -0.215, "PBEsol": -0.052, "HSE06+D3(BJ)": -0.365}}, "not_found": ["r²SCAN+rVV10 has no barrier for hopping in the easiest direction, as it didn't converge on the starting site.", "rev-vdW-DF2 has no barrier for hopping in the easiest direction, as it didn't converge on the starting site.", "PBEsol has no barrier for hopping in the easiest direction, as it didn't converge on the starting site.", "r²SCAN+rVV10 has no barrier for hopping in any other direction, as it didn't converge on the starting site.", "rev-vdW-DF2 has no barrier for hopping in any other direction, as it didn't converge on the starting site.", "PBEsol has no barrier for hopping in any other direction, as it didn't converge on the starting site.", "The adsorption energy isn't given in rev-vdW-DF2, as its search lost a lower site."], "agreement_between_methods": ["The adsorption energy spans 0.313 eV among these 3 methods, or 149% of their mean size.", "They agree on the sign of each energy that more than one of them gives."], "sites_and_saddles_in_r²SCAN+rVV10": {"lowest site": {"nearest_neighbours_A": "1 O at 3.32, 1 O at 3.39, 1 O at 3.42, 1 O at 3.99, 1 O at 4.04, 1 O at 4.27, 1 Si at 4.32", "height_over_the_clean_slab's_outermost_atom_A": 2.7, "most_displaced_atom_of_the_slab": "O, by 0.01 Å", "adatom's_Bader_charge_e": 0.05, "adatom's_Hirshfeld_moment_muB": 5.79, "cell's_moment_muB": 6.0, "highest_filled_and_lowest_empty_level_at_the_sampled_k_points_from_the_vacuum_eV": {"r²SCAN+rVV10": [-4.21, -2.49], "HSE06+D3(BJ)": [-4.73, -2.35]}, "atoms_around_the_adatom_A": "W 0.00 0.00 0.00; O 0.46 -1.88 -2.70; O 1.52 1.20 -2.79; O -1.66 0.59 -2.94; O -0.46 2.90 -2.70; O -2.16 -1.98 -2.78"}, "other site 1": {"energy_over_the_lowest_site_eV": 0.043, "nearest_neighbours_A": "1 O at 3.11, 1 Si at 3.79, 1 O at 3.80, 1 O at 3.88", "height_over_the_clean_slab's_outermost_atom_A": 2.98, "most_displaced_atom_of_the_slab": "O, by 0.02 Å", "adatom's_Bader_charge_e": 0.05, "adatom's_Hirshfeld_moment_muB": 5.82, "cell's_moment_muB": 6.0, "highest_filled_and_lowest_empty_level_at_the_sampled_k_points_from_the_vacuum_eV": {"r²SCAN+rVV10": [-4.22, -2.4]}, "atoms_around_the_adatom_A": "W 0.00 0.00 0.00; O -0.31 0.35 -3.08; Si 1.04 -0.30 -3.63; O 2.31 0.46 -2.99; O 1.12 -1.85 -3.22; Si -0.84 1.78 -3.62"}}, "in_the_other_searches": {"rev-vdW-DF2": {"lowest site": {"nearest_neighbours_A": "1 O at 3.36, 1 O at 3.65, 1 Si at 3.81, 1 O at 3.85, 1 O at 4.21", "size_of_the_adatom's_moment_muB": 5.82}}, "PBEsol": {"lowest site": {"nearest_neighbours_A": "1 O at 3.34, 1 O at 3.42, 1 O at 3.49, 1 O at 4.07, 1 O at 4.10, 1 O at 4.28", "size_of_the_adatom's_moment_muB": 5.79}}}, "clean_surface": {"band_edges_on_a_Γ_centred_3x3_mesh_from_the_vacuum_eV": {"r²SCAN+rVV10": [-8.75, -2.25], "HSE06+D3(BJ)": [-9.68, -1.99]}, "the_same_at_the_k_points_of_the_adatom's_runs,_which_can_miss_the_edges": {"r²SCAN+rVV10": [-8.75, -2.25], "HSE06+D3(BJ)": [-9.68, -1.99]}}, "free_atom": {"moment_muB": {"r²SCAN+rVV10": 6.0, "rev-vdW-DF2": 6.0, "PBEsol": 6.0, "HSE06+D3(BJ)": 6.0}, "note": "Each is that method's lowest state, while the real atom has 4 unpaired electrons (by ASE's table)."}, "notes_on_the_results": {"doubts": ["The search in r²SCAN+rVV10 ended with a site or path that DFT hadn't converged and that might change a barrier."]}, "run_times": ["r²SCAN+rVV10 relaxation of a clean slab (126 atoms): 133 s on 16 vCPUs (AMD EPYC).", "search for sites and paths on the learned potential PET-MAD-S v1.6.0 (127 atoms): 2,258 s on 16 vCPUs (AMD EPYC).", "r²SCAN+rVV10 single points that steer the search in the DFT code, 53 runs (127 atoms): 103 to 2,702 s each on 16 vCPUs (AMD EPYC, AMD EPYC 9755, AMD EPYC 9R45, Intel Xeon, Intel Xeon 6975P-C).", "search for sites and paths on the learned potential PET-OMat-S v1.0.0, corrected to the DFT points so far, 38 runs (127 atoms): 1,887 to 10,056 s each on 16 vCPUs (AMD EPYC, Intel Xeon).", "r²SCAN+rVV10 points that settle a minimum, and its search for lower states, in the DFT code, 11 runs (127 atoms): 1,431 to 5,089 s each on 16 vCPUs (AMD EPYC, AMD EPYC 9755, Intel Xeon, Intel Xeon 6975P-C).", "r²SCAN+rVV10 points that settle a saddle, and its search for lower states, in the DFT code, 38 runs (127 atoms): 243 to 5,548 s each on 16 vCPUs (AMD EPYC, AMD EPYC 9755, AMD EPYC 9R45, Intel Xeon, Intel Xeon 6975P-C, Intel Xeon Platinum 8375C).", "r²SCAN+rVV10 single point of a clean slab, with the search for lower states, in the DFT code (126 atoms): 94 s on 16 vCPUs (AMD EPYC).", "r²SCAN+rVV10 states of a free atom in the DFT code (1 atoms): 43 s on 8 vCPUs (AMD EPYC).", "r²SCAN+rVV10 single point of a clean slab, for its band edges, in the DFT code (126 atoms): 9 s on one H200.", "rev-vdW-DF2 relaxation of a clean slab, 2 runs (126 atoms): 51 to 111 s each on 16 vCPUs (AMD EPYC).", "rev-vdW-DF2 single point of a clean slab, with the search for lower states, in the DFT code (126 atoms): 117 s on 16 vCPUs (AMD EPYC).", "rev-vdW-DF2 states of a free atom in the DFT code (1 atoms): 27 s on 8 vCPUs (AMD EPYC).", "rev-vdW-DF2 points that settle a minimum, and its search for lower states, in the DFT code, 5 runs (127 atoms): 721 to 1,301 s each on 16 vCPUs (AMD EPYC 9755, Intel Xeon, Intel Xeon 6975P-C).", "rev-vdW-DF2 single points that steer the search in the DFT code, 26 runs (127 atoms): 219 to 426 s each on 16 vCPUs (AMD EPYC 9755, Intel Xeon 6975P-C, Intel Xeon Platinum 8375C).", "rev-vdW-DF2 points that settle a saddle, and its search for lower states, in the DFT code, 14 runs (127 atoms): 377 to 4,649 s each on 16 vCPUs (AMD EPYC 9755, Intel Xeon 6975P-C, Intel Xeon Platinum 8375C, Intel Xeon Platinum 8488C).", "rev-vdW-DF2 single points that steer the search in the DFT code, 13 runs (127 atoms): 13 to 30 s each on one H100.", "rev-vdW-DF2 points that settle a minimum, and its search for lower states, in the DFT code, 8 runs (127 atoms): 47 to 127 s each on one H100.", "rev-vdW-DF2 points that settle a saddle, and its search for lower states, in the DFT code, 33 runs (127 atoms): 40 to 249 s each on one H100.", "PBEsol relaxation of a clean slab, 2 runs (126 atoms): 35 to 86 s each on 16 vCPUs (AMD EPYC).", "PBEsol single point of a clean slab, with the search for lower states, in the DFT code (126 atoms): 106 s on 16 vCPUs (AMD EPYC).", "PBEsol states of a free atom in the DFT code (1 atoms): 14 s on 8 vCPUs (AMD EPYC).", "PBEsol points that settle a minimum, and its search for lower states, in the DFT code, 6 runs (127 atoms): 450 to 1,290 s each on 16 vCPUs (AMD EPYC 9755, Intel Xeon, Intel Xeon 6975P-C, Intel Xeon Platinum 8488C).", "PBEsol single points that steer the search in the DFT code, 36 runs (127 atoms): 115 to 558 s each on 16 vCPUs (AMD EPYC 9755, Intel Xeon 6975P-C, Intel Xeon Platinum 8259CL, Intel Xeon Platinum 8375C, Intel Xeon Platinum 8488C).", "PBEsol points that settle a saddle, and its search for lower states, in the DFT code, 22 runs (127 atoms): 261 to 2,867 s each on 16 vCPUs (AMD EPYC 9755, Intel Xeon 6975P-C, Intel Xeon Platinum 8259CL, Intel Xeon Platinum 8375C, Intel Xeon Platinum 8488C).", "PBEsol single points that steer the search in the DFT code, 12 runs (127 atoms): 12 to 23 s each on one H100.", "PBEsol points that settle a minimum, and its search for lower states, in the DFT code, 6 runs (127 atoms): 52 to 92 s each on one H100.", "PBEsol points that settle a saddle, and its search for lower states, in the DFT code, 18 runs (127 atoms): 38 to 135 s each on one H100.", "HSE06+D3(BJ) single point of a clean slab, with the search for lower states, in the DFT code (126 atoms): 33 s on one H200.", "HSE06+D3(BJ) states of a free atom in the DFT code (1 atoms): 36 s on 8 vCPUs (AMD EPYC).", "HSE06+D3(BJ) single point of a clean slab, for its band edges, in the DFT code (126 atoms): 13 s on one H100.", "HSE06+D3(BJ) single points, with the search for lower states, in the DFT code (127 atoms): 50 s on one H100."]}